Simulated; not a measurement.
{"formula": "Ca4SnAs", "space_group": "P4/mmm", "property": "Mössbauer parameters", "of": {"nucleus": "119Sn"}, "method": {"name": "r²SCAN", "program": "dft", "known_error": "In our tests its isomer shifts missed 27 measured ones by 0.12 mm/s on average, and its splittings were typically a quarter off, and too large for tin(II)."}, "notes": ["The parameters are for atoms at rest. Velocities are for the γ ray of 23.87 keV. The splitting has the sign of eQVzz, for the excited level's tabulated quadrupole moment Q of −132 mb (Stone, IAEA, INDC(NDS)-0833, 2021).", "The isomer shift is against CaSnO₃ or SnO₂, from the density at the nucleus by a straight line that is fitted to the measured shifts of 27 sites. How well it ranks similar crystals hasn't been tested.", "Spin–orbit coupling is left out, which can move the gradients at and beside Sn. In our tests it moved some heavy elements' by next to nothing, and Bi's in Bi₂Se₃ by over half."], "structure": {"cell": {"a": 5.134, "c": 7.252}, "sites": [["Ca", "4i", 0, 0.5, 0.2596], ["Sn", "1a", 0, 0, 0], ["As", "1d", 0.5, 0.5, 0.5]], "relaxed_in": "r²SCAN", "starting_structure": "a calculated one from the Alexandria database"}, "values": {"sites": {"Sn": {"isomer_shift_mm_per_s": 1.75, "quadrupole_splitting_mm_per_s": -0.19, "Vzz_1e21_V_per_m2": 2.24, "asymmetry": 0, "Vzz_axis": "along c"}}}, "ground_state": {"method": "r²SCAN", "program": "dft", "energy_above_hull_meV_per_atom": 54, "magnetic_order": "none"}, "notes_on_the_results": {"notes": ["By Löwdin's projections, Sn's valence shell holds 1.43 s and 3.83 p electrons, of which the p orbital along the axis of Vzz holds 1.26 electrons, and the two across it 1.29 each on average. These counts move charge from anions to cations, so they compare only between sites with like neighbours, and to about 0.03 electron. In our tests an imbalance of under 0.2 electron followed the gradient poorly. In a few test crystals an s electron was worth about +3.6 mm/s of shift, and a p electron −0.4."]}, "run_times": {"this_property": ["r²SCAN single point with electric field gradients (6 atoms, 2,048 k-points): 12 s on 16 vCPUs (AMD EPYC).", "r²SCAN single point with electric field gradients (6 atoms, 972 k-points): 20 s on 4 vCPUs (AMD EPYC).", "r²SCAN single point (6 atoms, 490 k-points): 19 s on 4 vCPUs (AMD EPYC).", "Together these used 5.8 vCPU-minutes."]}}